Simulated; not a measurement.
{"formula": "NdNi2Bi2", "space_group": "P4/nmm", "property": "electric field gradients and quadrupole couplings", "method": {"name": "r²SCAN", "program": "our DFT code", "known_error": "In our tests on 74 crystals, 83 quadrupole couplings of various elements lay typically 10% from the measured ones, and within 25% four times in five, though small ones can be far off."}, "notes": ["The gradients are for atoms at rest. Vzz is the tensor's principal value of largest size. A coupling is the size of eQVzz/h, for the isotope's tabulated quadrupole moment Q (Stone, IAEA, INDC(NDS)-0833, 2021, and for Bi arXiv:2503.19488). A site's number counts its element's sites in the structure's order. The gradients are calculated with harder PAW data than usual, which can change the gradients at elements other than Bi by about a tenth.", "Spin–orbit coupling is left out, which can move the gradients at and beside Bi. In our tests it moved some heavy elements' by next to nothing, and Bi's in Bi₂Se₃ by over half.", "In our tests on five metals of lanthanides with 4f in the core, each relaxed in both codes, our DFT code's and VASP's gradients at atoms other than the lanthanide and Pt differed by up to a quarter, and small ones and their asymmetries by more.", "Any hyperfine field from the 4f moments of Nd is left out.", "The remaining notes are on the crystal's structure and ground state.", "Nd is calculated as trivalent, with its 4f electrons held in the core, so their moment and levels are left out. Its PAW file is pslibrary's, regenerated with an added f projector that was set by agreement with VASP.", "The ground state's values with spin–orbit coupling are our DFT code's without it, plus the changes that VASP finds in r²SCAN, since our DFT code can't add it with our PAW files that hold 4f electrons in the core."], "caution": "Some of these results are doubtful; see the notes after them.", "values": {"sites": {"Nd": {"Vzz_1e21_V_per_m2": null}, "Ni1": {"Vzz_1e21_V_per_m2": -0.69, "asymmetry": 0.0, "isotope": "61Ni", "quadrupole_coupling_size_MHz": 2.72, "highest_NQR_line_MHz": 1.36}, "Ni2": {"Vzz_1e21_V_per_m2": -0.39, "asymmetry": 0.0, "isotope": "61Ni", "quadrupole_coupling_size_MHz": 1.54, "highest_NQR_line_MHz": 0.768}, "Bi1": {"Vzz_1e21_V_per_m2": -32.4, "asymmetry": 0.0, "Vzz_axis": "along c", "isotope": "209Bi", "quadrupole_coupling_size_MHz": 331, "highest_NQR_line_MHz": 55.1}, "Bi2": {"Vzz_1e21_V_per_m2": -3.85, "asymmetry": 0.0, "Vzz_axis": "along c (towards a neighbouring Ni)", "isotope": "209Bi", "quadrupole_coupling_size_MHz": 39.3, "highest_NQR_line_MHz": 6.55}}}, "structure": {"origin_choice": 2, "cell": {"a": 4.617, "c": 10.128}, "sites": [["Nd", "2c", 0.25, 0.25, 0.2302], ["Ni", "2a", 0.75, 0.25, 0], ["Ni", "2c", 0.25, 0.25, 0.6244], ["Bi", "2b", 0.75, 0.25, 0.5], ["Bi", "2c", 0.25, 0.25, 0.8752]], "relaxed_in": "r²SCAN", "starting_structure": "a calculated one from the Materials Project"}, "ground_state": {"method": "r²SCAN", "program": "our DFT code", "energy_above_hull_meV_per_atom": 127, "magnetic_order_without_4f_moments": "none"}, "notes_on_the_results": {"notes": ["In 10²¹ V/m², Vzz comes out as +0.71 (asymmetry 0.00) at Nd. That isn't given as a value, since the 4f electrons are frozen as a round shell, which leaves out their own gradient.", "By Löwdin's projections, Bi1's p orbital along the axis of Vzz holds 1.31 electrons, and the two across it 1.09 each on average; Bi2's p orbital along the axis of Vzz holds 1.25 electrons, and the two across it 1.26 each on average. These counts move charge from anions to cations, so they compare only between sites with like neighbours, and to about 0.03 electron. In our tests such counts followed large changes of a gradient, but not always those of about 10%.", "The gradient at Ni1 and Ni2 is less sure than the known error says. In our repeats of gradients over 0.3 × 10²¹ V/m² that passed our other checks, our DFT code's and VASP's sizes differed by over a quarter at 17 of 48 sites of Ni and 12 of 44 of Ir, against 4% of all others.", "At Ni1 and Ni2, a coarser mesh of k-points may change the gradient by up to a quarter, or by 0.04 × 10²¹ V/m² where it is small."]}, "run_times": {"this_property": ["Our DFT code, r²SCAN single point with electric field gradients, 2 runs (10 atoms, 800 eV cutoff): 35 s (968 k-points) and 85 s (1,800 k-points) on 16 vCPUs (AMD EPYC).", "Our DFT code, r²SCAN single point (10 atoms, 432 k-points): 37 s on 4 vCPUs (AMD EPYC).", "Together these used 34 vCPU-minutes."]}}